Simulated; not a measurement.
{"formula": "BaSr2MgO", "space_group": "P4/mmm", "property": "orbital make-up of the electronic states", "method": {"name": "r²SCAN+rVV10, with Löwdin's projections of the states", "program": "our DFT code", "known_error": "In our tests on 61 crystals, our DFT code and VASP agreed within 0.05 eV on a centre and 1 point on a share nine times in ten, but another choice of orbitals often changes a share by 10 to 60% of itself, and typically moves a centre by 0.1 eV, or by 0.3 for an early metal's d and 0.7 for a metal's p."}, "notes": ["Our DFT code projects the states on free atoms' orbitals, made orthogonal by Löwdin's method, and our own script averages over energy, so counts and shares are approximate.", "A shell's centre is the mean energy of the middle 80% of its filled states, over all its element's atoms, and its marks are the means around their 10% and 90% points. Its count includes its share of the bonds, so a formally empty shell has one too.", "What a shell has below the lowest energy that is counted, as in the 2s bands of N, O and F, is left out, so its count can be short.", "Energies are from the Fermi level, and states are counted down to −12 eV, or −17 for Ba 5p. A shell may have gaps between its marks, so its centre is a mean and needn't be a level. Weight in a distant band can pull a mark far out, and the centre too.", "Densities of states are of both spins, and are converged to about 5%, except beside narrow peaks and in dips. Those at the Fermi level are averaged over about 0.1 eV, so beside a steep edge they take in its tail.", "The rest of the states lies in shells that aren't named, such as most elements' outer s, or in no orbital, as between the atoms. Most metals' empty p shells aren't projected on, so their neighbours' counts and shares take in part of that weight.", "The empty d shells of Ba and Sr are projected on for the shares, and not for the counts.", "The d shells of Ba and Sr are wide enough to take in part of the neighbours' states, so their weight at the Fermi level can be too high.", "These states are calculated without spin–orbit coupling, which would split Ba 5p."], "values": {"filled_shells": {"Ba 5p": {"electrons_per_atom": 5.9, "centre_eV": -14.1, "lower_mark_eV": -14.2, "upper_mark_eV": -13.9}, "O 2p": {"electrons_per_atom": 5.4, "centre_eV": -3.85, "lower_mark_eV": -4.4, "upper_mark_eV": -3.3}}, "states_at_the_fermi_level_per_eV_per_atom": 0.58, "mean_states_per_eV_per_atom_in_ranges_from_the_fermi_level": {"−1.5 to 0 eV": 0.51, "−0.3 to 0 eV": 0.62, "0 to 0.3 eV": 0.66, "0 to 1.5 eV": 0.63}, "shares_at_the_fermi_level_percent": {"Sr 4d": 45, "Ba 5d": 30, "the rest": 25}, "states_at_the_fermi_level_per_eV_per_atom_of_its_element": {"Ba 5d": 0.88, "Sr 4d": 0.65, "O 2p": 0.014}}, "structure": {"cell": {"a": 5.183, "c": 5.778}, "sites": [["Ba", "1a", 0, 0, 0], ["Sr", "2e", 0, 0.5, 0.5], ["Mg", "1c", 0.5, 0.5, 0], ["O", "1b", 0, 0, 0.5]], "relaxed_in": "r²SCAN+rVV10", "starting_structure": "a calculated one from the Alexandria database"}, "ground_state": {"method": "r²SCAN+rVV10", "program": "our DFT code", "energy_above_hull_meV_per_atom": 90, "magnetic_order": "none"}, "notes_on_the_results": {"notes": ["Within 1.5 eV of the Fermi level the density of states, per eV and atom and averaged over about 0.1 eV, is highest (1.01) at +1.35 eV. Within 1.5 eV of the Fermi level it is lowest (0.15) at the lower end of that range."]}, "run_times": {"this_property": ["Our DFT code, r²SCAN+rVV10 single point with density of states, 2 runs (5 atoms, 294 k-points, 2,028-point k-mesh for the density of states): 9 to 12 s each on 16 vCPUs (AMD EPYC).", "Of these, the runs added for the analysis of the shells (methods run: r²SCAN+rVV10) used 3.2 vCPU-minutes.", "Of these, the runs added for the analysis of the Fermi level (methods run: r²SCAN+rVV10) used 2.4 vCPU-minutes.", "A calculation may also rest on runs that weren't added for it."]}}